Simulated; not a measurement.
{"formula": "PrPtSi", "space_group": "I4_1md", "property": "electric field gradients and quadrupole couplings", "method": {"name": "r²SCAN", "program": "our DFT code", "known_error": "These runs use's own PAW data, which differ from the ground state's."}, "notes": ["The gradients are for atoms at rest. Vzz is the tensor's principal value of largest size.", "Spin–orbit coupling is left out, which can move the gradients at and beside Pt. In our tests it moved some heavy elements' by next to nothing, and Bi's in Bi₂Se₃ by over half.", "We haven't compared a gradient at Pt with measurement, so the known error doesn't cover it.", "In our tests on five metals of lanthanides with 4f in the core, each relaxed in both codes, our DFT code's and VASP's gradients at atoms other than the lanthanide and Pt differed by up to a quarter, and small ones and their asymmetries by more.", "The remaining notes are on the crystal's structure and ground state.", "Pr is calculated as trivalent, with its 4f electrons held in the core, so their moment and levels are left out. Its PAW file is pslibrary's, regenerated with an added f projector that was set by agreement with VASP.", "The ground state's values with spin–orbit coupling are our DFT code's without it, plus the changes that VASP finds in r²SCAN, since our DFT code can't add it with our PAW files that hold 4f electrons in the core."], "caution": "Some of these results are doubtful; see the notes after them.", "structure": {"cell": {"a": 4.241, "c": 14.456}, "sites": [["Pr", "4a", 0, 0, 0], ["Pt", "4a", 0, 0, 0.4123], ["Si", "4a", 0, 0, 0.5807]], "relaxed_in": "r²SCAN", "starting_structure": "a calculated one from the Materials Project"}, "values": {"sites": {"Pr": {"Vzz_1e21_V_per_m2": null}, "Pt": {"Vzz_1e21_V_per_m2": 40.2, "asymmetry": 0.1, "Vzz_axis": "at right angles to c"}, "Si": {"Vzz_1e21_V_per_m2": 1.59, "asymmetry": 0.34}}}, "ground_state": {"method": "r²SCAN", "program": "our DFT code", "energy_above_hull_meV_per_atom": 0, "magnetic_order_without_4f_moments": "none"}, "notes_on_the_results": {"notes": ["In 10²¹ V/m², Vzz comes out as +2.84 (asymmetry 0.21) at Pr. That isn't given as a value, since the 4f electrons are frozen as a round shell, which leaves out their own gradient.", "Among the atoms of Pt, Vzz lies along 2 different directions.", "By Löwdin's projections in our DFT code, Pt's d orbitals hold 9.00 electrons, and dxy + dx²−y² − (dxz + dyz)/2 − dz² is −0.14, with z along the axis of Vzz. These counts move charge from anions to cations, so they compare only between sites with like neighbours, and to about 0.03 electron. A positive imbalance makes Vzz more positive, but uneven p orbitals, which aren't counted, often outweigh it.", "The gradient at Pt is what is left of large parts that cancel.", "At Si, a coarser mesh of k-points may change the gradient by up to a quarter, or by 0.04 × 10²¹ V/m² where it is small.", "The remaining notes are on the crystal's structure and ground state.", "Learned potentials relaxed some other structures of this formula and put them higher, and DFT didn't calculate them, so one may still be lower."]}, "run_times": {"this_property": ["Our DFT code, r²SCAN single point with electric field gradients (6 atoms, 3,087 k-points): 35 s on 4 vCPUs (Intel Xeon).", "Our DFT code, r²SCAN single point with electric field gradients on a coarser k-mesh as a check (6 atoms, 1,728 k-points): 40 s on 4 vCPUs (Intel Xeon).", "Our DFT code, r²SCAN single point (6 atoms, 800 k-points): 18 s on 4 vCPUs (AMD EPYC).", "Together these used 6.2 vCPU-minutes."]}}